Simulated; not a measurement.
{"material": "amorphous ZrO₂ on Ge", "family": "amorphous insulators on silicon, germanium and other cubic channels", "design": {"channel": "Ge", "host": "Zr", "guest": "Zr", "share": 0.4, "nitrogen": 0}, "what": "one periodic stack of amorphous ZrO₂ and Ge(001), with two interfaces", "formula": "Zr41Ge88O98", "method": "A stack is periodic, with two abrupt interfaces on Ge(001), and has no native oxide, interlayer, hydrogen or fixed charge. The insulator has just enough extra anions to take the electrons of the faces' cut bonds. The insulator was melted and quenched between the faces by the learned potential PET-MAD, with every mass set to 25 u, under restraints that keep the channel whole, its back bonds free of anions, the anions apart and the film unpolarised. Then r²SCAN relaxed it for up to about eight steps at one k-point, with the channel's inner planes held, and lined up the two sides by the potentials at their atoms. The insulator's edges are medians over 6 cells of the glass alone, which PET-MAD quenched and r²SCAN relaxed. They are from PBE0 with 1/ε∞ of exact exchange, in one snapshot of PET-MAD's zero-point and 300 K vibrations. The channel's edges are HSE06's at r²SCAN's lattice, with the valence edge raised as spin–orbit coupling raises r²SCAN's. The code is our DFT code, but for the channel's lattice and spin–orbit shift and the glass's ε∞, which are VASP's.", "check_against_measurements": {"summary": "This method failed its check, against internal photoemission from one group on 12 channels and photoemission from seven groups on silicon. Between channels, a change in the insulator's conduction edge over the channel's valence edge was 0.68 eV off (root mean square), where 0.5 was allowed and predicting no change gives 0.70. A change of insulator was 0.69 eV off for electrons, against 0.64, and 0.87 for holes, against 0.92. Without silica, both were about twice as far off as predicting no change. Against internal photoemission, the conduction edges of insulators other than silica lay 0.5 eV too low on silicon, on average, and 0.5 eV too high on germanium. Barriers for holes were 0.7 eV too high on average, and Al₂O₃'s and HfO₂'s on silicon 0.9 to 2.3 eV too high. Nine of the alloy channels weren't compared, SiGe among them. The channel's gap, which the barrier for electrons subtracts, is unchecked, as are the density, the permittivity and the bonds.", "properties": {}}, "caveats": ["The potential feels no long-range field, and it sets where the ions near the interface end up, and so the interface's dipole. Melting eight pairs again in r²SCAN moved their mean barriers by up to 0.7 eV, and the standard errors leave that out.", "A stack has a gap if r²SCAN gives it over 0.3 eV at its one k-point. The others are averaged in, and the mean is unsound if they are the majority.", "By our own rule, a cell is partly crystallised if its cations' strongest Bragg peak is over half a perfect crystal's. Glassy ones have 0.15 to 0.4 of it, and some lie between.", "The hybrid's gaps of these glasses can miss those of real films by about 2 eV either way. Silica's is 9.9 eV against a measured 8.9 (Afanas'ev and Stesmans, 2000)."], "this_stack": {"electron_barrier_ev": 2.025, "hole_barrier_ev": 2.805, "r2scan_gap_at_one_k_point_ev": 0.829}, "mean_of_all_stacks": {"electron_barrier_ev": 1.911, "hole_barrier_ev": 2.918, "percent_with_a_gap": 100.0}, "partly_crystallised": false, "strongest_bragg_peak_of_the_cations": 0.28, "mean_atom_of_the_channel_faces": {"bonds_to_insulator_anions": 2.0, "bonds_to_insulator_cations": 0.0, "bonds_along_the_face": 0.0, "share_with_under_four_bonds": 0.0}, "largest_force_left_ev_angstrom": 0.099, "quench_ps": 13.8, "structure_from_learned_potential": {"lattice_angstrom": [[11.361, 0.0, 0.0], [0.0, 11.361, 0.0], [0.0, 0.0, 31.014]], "sites_fractional": [["Ge", 0.0352, 0.024, 0.4556], ["Ge", 0.2368, 0.2412, 0.4569], ["Ge", 0.0414, 0.5274, 0.4696], ["Ge", 0.2489, 0.7397, 0.4599], ["Ge", 0.5197, 0.0151, 0.4648], ["Ge", 0.7345, 0.2342, 0.4591], ["Ge", 0.5278, 0.5272, 0.4581], ["Ge", 0.7393, 0.7328, 0.4661], ["Ge", 0.1248, 0.3835, 0.4145], ["Ge", 0.3834, 0.1283, 0.4154], ["Ge", 0.1359, 0.8757, 0.4125], ["Ge", 0.3825, 0.6282, 0.4127], ["Ge", 0.6306, 0.3791, 0.4135], ["Ge", 0.88, 0.1277, 0.4141], ["Ge", 0.6314, 0.874, 0.4175], ["Ge", 0.8853, 0.624, 0.4206], ["Ge", 0.0003, 0.2559, 0.3678], ["Ge", 0.2577, 0.0035, 0.3677], ["Ge", 0.0014, 0.7506, 0.3696], ["Ge", 0.2537, 0.5027, 0.3677], ["Ge", 0.5037, 0.2544, 0.3679], ["Ge", 0.7531, 0.0005, 0.3689], ["Ge", 0.5037, 0.7561, 0.368], ["Ge", 0.7589, 0.504, 0.3694], ["Ge", 0.125, 0.125, 0.3205], ["Ge", 0.375, 0.375, 0.3205], ["Ge", 0.125, 0.625, 0.3205], ["Ge", 0.375, 0.875, 0.3205], ["Ge", 0.625, 0.125, 0.3205], ["Ge", 0.875, 0.375, 0.3205], ["Ge", 0.625, 0.625, 0.3205], ["Ge", 0.875, 0.875, 0.3205], ["Ge", 0.0, 0.0, 0.2747], ["Ge", 0.25, 0.25, 0.2747], ["Ge", 0.0, 0.5, 0.2747], ["Ge", 0.25, 0.75, 0.2747], ["Ge", 0.5, 0.0, 0.2747], ["Ge", 0.75, 0.25, 0.2747], ["Ge", 0.5, 0.5, 0.2747], ["Ge", 0.75, 0.75, 0.2747], ["Ge", 0.125, 0.375, 0.2289], ["Ge", 0.375, 0.125, 0.2289], ["Ge", 0.125, 0.875, 0.2289], ["Ge", 0.375, 0.625, 0.2289], ["Ge", 0.625, 0.375, 0.2289], ["Ge", 0.875, 0.125, 0.2289], ["Ge", 0.625, 0.875, 0.2289], ["Ge", 0.875, 0.625, 0.2289], ["Ge", 0.0, 0.25, 0.1832], ["Ge", 0.25, 0.0, 0.1832], ["Ge", 0.0, 0.75, 0.1832], ["Ge", 0.25, 0.5, 0.1832], ["Ge", 0.5, 0.25, 0.1832], ["Ge", 0.75, 0.0, 0.1832], ["Ge", 0.5, 0.75, 0.1832], ["Ge", 0.75, 0.5, 0.1832], ["Ge", 0.125, 0.125, 0.1374], ["Ge", 0.375, 0.375, 0.1374], ["Ge", 0.125, 0.625, 0.1374], ["Ge", 0.375, 0.875, 0.1374], ["Ge", 0.625, 0.125, 0.1374], ["Ge", 0.875, 0.375, 0.1374], ["Ge", 0.625, 0.625, 0.1374], ["Ge", 0.875, 0.875, 0.1374], ["Ge", 0.9954, 0.0007, 0.0897], ["Ge", 0.2496, 0.2539, 0.0907], ["Ge", 0.0001, 0.4977, 0.0895], ["Ge", 0.2509, 0.7503, 0.0895], ["Ge", 0.5024, 0.9982, 0.0902], ["Ge", 0.7512, 0.2484, 0.0881], ["Ge", 0.499, 0.5031, 0.0925], ["Ge", 0.7519, 0.7454, 0.0907], ["Ge", 0.1234, 0.3751, 0.042], ["Ge", 0.3801, 0.1302, 0.047], ["Ge", 0.1217, 0.874, 0.0451], ["Ge", 0.3775, 0.6236, 0.0441], ["Ge", 0.6231, 0.3825, 0.0468], ["Ge", 0.8707, 0.1181, 0.0386], ["Ge", 0.6262, 0.8684, 0.0448], ["Ge", 0.8743, 0.6187, 0.0434], ["Ge", 0.029, 0.2192, 0.9967], ["Ge", 0.2393, 0.018, 0.0052], ["Ge", 0.9827, 0.7612, 0.9992], ["Ge", 0.2667, 0.4896, 0.9973], ["Ge", 0.4805, 0.2794, 0.0017], ["Ge", 0.7601, 0.9634, 0.9929], ["Ge", 0.5259, 0.7239, 0.9971], ["Ge", 0.7347, 0.507, 0.9963], ["O", 0.2898, 0.7834, 0.8913], ["O", 0.5012, 0.7688, 0.9415], ["O", 0.1566, 0.0242, 0.6587], ["O", 0.6256, 0.6201, 0.7752], ["O", 0.4984, 0.7716, 0.5921], ["O", 0.1504, 0.1171, 0.4733], ["O", 0.9688, 0.2663, 0.8463], ["Zr", 0.5818, 0.6484, 0.6288], ["O", 0.3283, 0.9514, 0.9662], ["O", 0.2138, 0.7898, 0.7994], ["O", 0.4041, 0.0475, 0.668], ["Zr", 0.4418, 0.892, 0.7156], ["Zr", 0.9033, 0.888, 0.5499], ["O", 0.6525, 0.1823, 0.7402], ["O", 0.1448, 0.6703, 0.7309], ["O", 0.5686, 0.7582, 0.693], ["Zr", 0.3539, 0.6049, 0.8943], ["O", 0.3134, 0.254, 0.5838], ["O", 0.295, 0.9715, 0.7492], ["O", 0.736, 0.8373, 0.7748], ["O", 0.4556, 0.4701, 0.502], ["Zr", 0.926, 0.1596, 0.5899], ["Zr", 0.7449, 0.8098, 0.7012], ["Zr", 0.2801, 0.1169, 0.6279], ["O", 0.6588, 0.6752, 0.8525], ["O", 0.4993, 0.4046, 0.7419], ["O", 0.9718, 0.2727, 0.9483], ["Zr", 0.9787, 0.0352, 0.685], ["O", 0.6463, 0.6319, 0.9788], ["Zr", 0.8934, 0.8675, 0.8193], ["O", 0.7339, 0.5251, 0.6076], ["O", 0.0432, 0.4192, 0.6033], ["O", 0.5566, 0.3009, 0.5635], ["O", 0.4915, 0.9827, 0.5208], ["O", 0.4159, 0.6558, 0.8316], ["O", 0.6019, 0.1162, 0.615], ["Zr", 0.8474, 0.5781, 0.6549], ["Zr", 0.5997, 0.376, 0.9037], ["Zr", 0.1211, 0.3841, 0.8401], ["O", 0.0403, 0.8534, 0.6817], ["Zr", 0.8762, 0.3304, 0.9001], ["Zr", 0.6654, 0.1609, 0.5533], ["Zr", 0.3607, 0.365, 0.6974], ["O", 0.4226, 0.596, 0.6669], ["O", 0.8059, 0.0429, 0.5587], ["O", 0.5073, 0.3022, 0.8533], ["O", 0.6932, 0.2943, 0.6738], ["Zr", 0.9728, 0.6458, 0.8967], ["O", 0.2632, 0.3132, 0.5057], ["Zr", 0.0637, 0.3402, 0.6598], ["Zr", 0.5638, 0.1487, 0.6753], ["O", 0.2473, 0.5251, 0.8514], ["Zr", 0.3975, 0.8678, 0.5558], ["O", 0.2333, 0.2919, 0.876], ["O", 0.2427, 0.4869, 0.5684], ["O", 0.4695, 0.3097, 0.6526], ["O", 0.9413, 0.1904, 0.6584], ["O", 0.7706, 0.9017, 0.869], ["Zr", 0.1453, 0.3186, 0.5586], ["Zr", 0.9869, 0.1458, 0.7965], ["Zr", 0.2557, 0.1437, 0.7509], ["O", 0.7767, 0.2613, 0.592], ["O", 0.0406, 0.6872, 0.9542], ["O", 0.903, 0.2219, 0.7467], ["O", 0.6023, 0.9806, 0.7037], ["O", 0.3691, 0.1748, 0.8041], ["Zr", 0.6614, 0.0558, 0.8803], ["O", 0.3272, 0.5263, 0.7373], ["Zr", 0.5168, 0.5823, 0.7256], ["O", 0.1064, 0.5187, 0.792], ["O", 0.4205, 0.7281, 0.7546], ["O", 0.6273, 0.6312, 0.4818], ["Zr", 0.1261, 0.8649, 0.6234], ["O", 0.2815, 0.8153, 0.6879], ["Zr", 0.9781, 0.6248, 0.763], ["O", 0.6271, 0.1238, 0.4809], ["O", 0.7584, 0.4226, 0.949], ["Zr", 0.6419, 0.3736, 0.6176], ["Zr", 0.2526, 0.6315, 0.6765], ["Zr", 0.4062, 0.4051, 0.5577], ["O", 0.8585, 0.6743, 0.7128], ["O", 0.0387, 0.7793, 0.5697], ["O", 0.8902, 0.6561, 0.8223], ["O", 0.8621, 0.4862, 0.766], ["O", 0.0233, 0.798, 0.8683], ["O", 0.5427, 0.8689, 0.8671], ["Zr", 0.7852, 0.3376, 0.7297], ["Zr", 0.5379, 0.263, 0.7838], ["O", 0.4193, 0.2081, 0.7296], ["O", 0.8176, 0.6742, 0.9162], ["O", 0.1434, 0.2457, 0.7896], ["O", 0.7466, 0.4347, 0.8675], ["O", 0.8413, 0.0338, 0.7993], ["O", 0.2734, 0.9579, 0.5905], ["Zr", 0.5459, 0.7638, 0.8081], ["O", 0.1384, 0.1162, 0.9792], ["O", 0.7488, 0.74, 0.6408], ["O", 0.6855, 0.3706, 0.7862], ["O", 0.9976, 0.6241, 0.6313], ["O", 0.2615, 0.5584, 0.9469], ["O", 0.4905, 0.0789, 0.9001], ["O", 0.8253, 0.9685, 0.7057], ["O", 0.7421, 0.2063, 0.8963], ["O", 0.2124, 0.6993, 0.6166], ["O", 0.521, 0.9228, 0.7759], ["Zr", 0.0947, 0.5924, 0.578], ["O", 0.0103, 0.2201, 0.5402], ["O", 0.2189, 0.2414, 0.6941], ["O", 0.0024, 0.4697, 0.8834], ["O", 0.6808, 0.9585, 0.943], ["O", 0.1165, 0.2126, 0.6131], ["O", 0.8792, 0.8669, 0.9788], ["O", 0.0781, 0.0478, 0.7414], ["O", 0.9936, 0.8089, 0.7693], ["Zr", 0.7449, 0.535, 0.8138], ["O", 0.3184, 0.7894, 0.5076], ["Zr", 0.677, 0.7737, 0.9049], ["O", 0.7909, 0.7891, 0.5155], ["Zr", 0.6807, 0.0145, 0.7664], ["Zr", 0.2723, 0.6182, 0.7899], ["O", 0.9139, 0.4244, 0.6847], ["O", 0.6482, 0.5372, 0.6823], ["O", 0.3546, 0.3634, 0.9879], ["Zr", 0.3654, 0.1842, 0.8665], ["Zr", 0.1516, 0.8592, 0.7355], ["O", 0.9898, 0.9568, 0.5032], ["O", 0.1414, 0.6455, 0.4832], ["O", 0.2068, 0.4558, 0.6692], ["O", 0.544, 0.2688, 0.9506], ["O", 0.5095, 0.5034, 0.5977], ["O", 0.4989, 0.5142, 0.9083], ["O", 0.9753, 0.9793, 0.6093], ["O", 0.0495, 0.9928, 0.8272], ["Zr", 0.174, 0.8812, 0.8518], ["O", 0.0271, 0.489, 0.5243], ["Zr", 0.4065, 0.916, 0.9108], ["O", 0.766, 0.2726, 0.5109], ["O", 0.2847, 0.0127, 0.8722], ["O", 0.6178, 0.1068, 0.819]]}, "structure_after_r2scan": {"lattice_angstrom": [[11.361, 0.0, 0.0], [0.0, 11.361, 0.0], [0.0, 0.0, 31.014]], "sites_fractional": [["Ge", 0.0324, 0.0223, 0.454], ["Ge", 0.2343, 0.2374, 0.455], ["Ge", 0.0402, 0.5256, 0.4661], ["Ge", 0.2463, 0.7394, 0.4579], ["Ge", 0.5185, 0.0101, 0.4625], ["Ge", 0.7331, 0.2326, 0.4569], ["Ge", 0.5245, 0.5236, 0.456], ["Ge", 0.7363, 0.7271, 0.4628], ["Ge", 0.1255, 0.3805, 0.4132], ["Ge", 0.3817, 0.1256, 0.4152], ["Ge", 0.1332, 0.8752, 0.4115], ["Ge", 0.3807, 0.6271, 0.4118], ["Ge", 0.6292, 0.377, 0.4124], ["Ge", 0.879, 0.127, 0.4134], ["Ge", 0.6297, 0.87, 0.4162], ["Ge", 0.884, 0.6218, 0.419], ["Ge", 0.9994, 0.2547, 0.3667], ["Ge", 0.2562, 0.0026, 0.3667], ["Ge", 0.0004, 0.7492, 0.3683], ["Ge", 0.2527, 0.5017, 0.3666], ["Ge", 0.5023, 0.2519, 0.3671], ["Ge", 0.7515, 0.9995, 0.3681], ["Ge", 0.5021, 0.7542, 0.3666], ["Ge", 0.7574, 0.5023, 0.3681], ["Ge", 0.125, 0.125, 0.3205], ["Ge", 0.375, 0.375, 0.3205], ["Ge", 0.125, 0.625, 0.3205], ["Ge", 0.375, 0.875, 0.3205], ["Ge", 0.625, 0.125, 0.3205], ["Ge", 0.875, 0.375, 0.3205], ["Ge", 0.625, 0.625, 0.3205], ["Ge", 0.875, 0.875, 0.3205], ["Ge", 0.0, 0.0, 0.2747], ["Ge", 0.25, 0.25, 0.2747], ["Ge", 0.0, 0.5, 0.2747], ["Ge", 0.25, 0.75, 0.2747], ["Ge", 0.5, 0.0, 0.2747], ["Ge", 0.75, 0.25, 0.2747], ["Ge", 0.5, 0.5, 0.2747], ["Ge", 0.75, 0.75, 0.2747], ["Ge", 0.125, 0.375, 0.2289], ["Ge", 0.375, 0.125, 0.2289], ["Ge", 0.125, 0.875, 0.2289], ["Ge", 0.375, 0.625, 0.2289], ["Ge", 0.625, 0.375, 0.2289], ["Ge", 0.875, 0.125, 0.2289], ["Ge", 0.625, 0.875, 0.2289], ["Ge", 0.875, 0.625, 0.2289], ["Ge", 0.0, 0.25, 0.1832], ["Ge", 0.25, 0.0, 0.1832], ["Ge", 0.0, 0.75, 0.1832], ["Ge", 0.25, 0.5, 0.1832], ["Ge", 0.5, 0.25, 0.1832], ["Ge", 0.75, 0.0, 0.1832], ["Ge", 0.5, 0.75, 0.1832], ["Ge", 0.75, 0.5, 0.1832], ["Ge", 0.125, 0.125, 0.1374], ["Ge", 0.375, 0.375, 0.1374], ["Ge", 0.125, 0.625, 0.1374], ["Ge", 0.375, 0.875, 0.1374], ["Ge", 0.625, 0.125, 0.1374], ["Ge", 0.875, 0.375, 0.1374], ["Ge", 0.625, 0.625, 0.1374], ["Ge", 0.875, 0.875, 0.1374], ["Ge", 0.9936, 0.0001, 0.0899], ["Ge", 0.2482, 0.255, 0.091], ["Ge", 0.9983, 0.4982, 0.0898], ["Ge", 0.2491, 0.7513, 0.0901], ["Ge", 0.5005, 0.9994, 0.0906], ["Ge", 0.7502, 0.2483, 0.0887], ["Ge", 0.498, 0.5033, 0.0924], ["Ge", 0.7498, 0.7459, 0.0906], ["Ge", 0.1193, 0.3737, 0.042], ["Ge", 0.3764, 0.1297, 0.0467], ["Ge", 0.1182, 0.8725, 0.0449], ["Ge", 0.373, 0.6229, 0.0441], ["Ge", 0.6202, 0.3797, 0.0467], ["Ge", 0.8672, 0.1174, 0.0388], ["Ge", 0.6221, 0.8683, 0.0446], ["Ge", 0.8702, 0.6175, 0.0428], ["Ge", 0.022, 0.2196, 0.9968], ["Ge", 0.2318, 0.0202, 0.0062], ["Ge", 0.9779, 0.7606, 0.9992], ["Ge", 0.2633, 0.4857, 0.9984], ["Ge", 0.4757, 0.2787, 0.0017], ["Ge", 0.7568, 0.9613, 0.9929], ["Ge", 0.5212, 0.7232, 0.9981], ["Ge", 0.7274, 0.5062, 0.9959], ["O", 0.2741, 0.78, 0.892], ["O", 0.4937, 0.7715, 0.9433], ["O", 0.1471, 0.0173, 0.6564], ["O", 0.6085, 0.6156, 0.7765], ["O", 0.4844, 0.759, 0.5905], ["O", 0.1489, 0.1136, 0.4715], ["O", 0.9552, 0.2618, 0.8451], ["Zr", 0.5633, 0.6337, 0.6282], ["O", 0.3175, 0.952, 0.9665], ["O", 0.1981, 0.7878, 0.7994], ["O", 0.3935, 0.042, 0.6687], ["Zr", 0.4268, 0.885, 0.7155], ["Zr", 0.9002, 0.8818, 0.5472], ["O", 0.6334, 0.1756, 0.7391], ["O", 0.1314, 0.6649, 0.7312], ["O", 0.5443, 0.751, 0.6911], ["Zr", 0.3354, 0.6002, 0.8944], ["O", 0.2977, 0.2466, 0.5818], ["O", 0.2782, 0.9679, 0.748], ["O", 0.7218, 0.8326, 0.7727], ["O", 0.4486, 0.4685, 0.4999], ["Zr", 0.9151, 0.1532, 0.5874], ["Zr", 0.7246, 0.8039, 0.6994], ["Zr", 0.2687, 0.1177, 0.6288], ["O", 0.6448, 0.6719, 0.8529], ["O", 0.4926, 0.3992, 0.7374], ["O", 0.9621, 0.2689, 0.9479], ["Zr", 0.9662, 0.0236, 0.6804], ["O", 0.6375, 0.6296, 0.9783], ["Zr", 0.879, 0.8628, 0.8178], ["O", 0.71, 0.5123, 0.6084], ["O", 0.0354, 0.4129, 0.6016], ["O", 0.5404, 0.2853, 0.5592], ["O", 0.4967, 0.9834, 0.5201], ["O", 0.3981, 0.6532, 0.8324], ["O", 0.5936, 0.1079, 0.6132], ["Zr", 0.8275, 0.5717, 0.6538], ["Zr", 0.5862, 0.3736, 0.9028], ["Zr", 0.1035, 0.3806, 0.8385], ["O", 0.0342, 0.8446, 0.6788], ["Zr", 0.8642, 0.3261, 0.8998], ["Zr", 0.6549, 0.1485, 0.549], ["Zr", 0.3508, 0.3621, 0.6949], ["O", 0.4073, 0.5713, 0.6674], ["O", 0.7979, 0.0344, 0.5557], ["O", 0.4927, 0.2974, 0.8528], ["O", 0.6767, 0.2886, 0.6719], ["Zr", 0.9621, 0.643, 0.8967], ["O", 0.2573, 0.3099, 0.5043], ["Zr", 0.0492, 0.333, 0.6581], ["Zr", 0.5532, 0.1373, 0.6734], ["O", 0.2269, 0.5245, 0.8514], ["Zr", 0.3959, 0.8676, 0.5542], ["O", 0.2196, 0.289, 0.8728], ["O", 0.2319, 0.4802, 0.566], ["O", 0.4527, 0.291, 0.6499], ["O", 0.9275, 0.1825, 0.6562], ["O", 0.7549, 0.8999, 0.8669], ["Zr", 0.133, 0.312, 0.5565], ["Zr", 0.9708, 0.1426, 0.7941], ["Zr", 0.2405, 0.1404, 0.7492], ["O", 0.7635, 0.2512, 0.5894], ["O", 0.0313, 0.6863, 0.9533], ["O", 0.882, 0.2254, 0.7472], ["O", 0.5911, 0.97, 0.7033], ["O", 0.3531, 0.1671, 0.8034], ["Zr", 0.6478, 0.0531, 0.8808], ["O", 0.3132, 0.5167, 0.74], ["Zr", 0.5031, 0.5779, 0.7264], ["O", 0.0874, 0.5149, 0.7913], ["O", 0.4036, 0.7217, 0.755], ["O", 0.6238, 0.6278, 0.4792], ["Zr", 0.1228, 0.8594, 0.6209], ["O", 0.2717, 0.8073, 0.6876], ["Zr", 0.9605, 0.6218, 0.7616], ["O", 0.6264, 0.1188, 0.4763], ["O", 0.749, 0.422, 0.9484], ["Zr", 0.6249, 0.3559, 0.6138], ["Zr", 0.2396, 0.6237, 0.6784], ["Zr", 0.3923, 0.3951, 0.5534], ["O", 0.8481, 0.6733, 0.71], ["O", 0.0409, 0.7773, 0.5663], ["O", 0.8734, 0.6543, 0.8204], ["O", 0.8414, 0.4856, 0.764], ["O", 0.0076, 0.7944, 0.8668], ["O", 0.5281, 0.8648, 0.8676], ["Zr", 0.7647, 0.3378, 0.7284], ["Zr", 0.5222, 0.2584, 0.783], ["O", 0.4001, 0.2102, 0.7299], ["O", 0.807, 0.675, 0.9157], ["O", 0.1273, 0.2421, 0.7866], ["O", 0.7324, 0.43, 0.8671], ["O", 0.8277, 0.0282, 0.7963], ["O", 0.2713, 0.9503, 0.5904], ["Zr", 0.5281, 0.7588, 0.8094], ["O", 0.1319, 0.1172, 0.9791], ["O", 0.726, 0.7305, 0.6395], ["O", 0.6674, 0.3669, 0.7862], ["O", 0.9633, 0.6174, 0.621], ["O", 0.2484, 0.5525, 0.9478], ["O", 0.477, 0.0744, 0.9003], ["O", 0.8141, 0.9558, 0.6999], ["O", 0.7308, 0.2025, 0.8951], ["O", 0.1914, 0.6849, 0.6195], ["O", 0.5053, 0.9159, 0.7759], ["Zr", 0.0826, 0.5871, 0.575], ["O", 0.9982, 0.2148, 0.5372], ["O", 0.2095, 0.2319, 0.6889], ["O", 0.9864, 0.4664, 0.8825], ["O", 0.6774, 0.9572, 0.9428], ["O", 0.101, 0.2053, 0.6106], ["O", 0.8755, 0.8661, 0.9784], ["O", 0.0601, 0.0441, 0.738], ["O", 0.9787, 0.8057, 0.7674], ["Zr", 0.7299, 0.5317, 0.8139], ["O", 0.3162, 0.7942, 0.5053], ["Zr", 0.6649, 0.772, 0.905], ["O", 0.7913, 0.7828, 0.512], ["Zr", 0.6645, 0.0089, 0.7665], ["Zr", 0.255, 0.6149, 0.79], ["O", 0.9005, 0.4191, 0.6828], ["O", 0.6401, 0.5401, 0.6853], ["O", 0.3504, 0.361, 0.9866], ["Zr", 0.3507, 0.1787, 0.8656], ["Zr", 0.1362, 0.8553, 0.7345], ["O", 0.9873, 0.9539, 0.5019], ["O", 0.139, 0.6435, 0.4804], ["O", 0.1882, 0.4504, 0.6713], ["O", 0.5381, 0.2652, 0.9504], ["O", 0.4925, 0.4874, 0.5963], ["O", 0.4826, 0.5098, 0.907], ["O", 0.9666, 0.9723, 0.6073], ["O", 0.0349, 0.9884, 0.8251], ["Zr", 0.1584, 0.8796, 0.8516], ["O", 0.0212, 0.4842, 0.5205], ["Zr", 0.3917, 0.9121, 0.9113], ["O", 0.7558, 0.2661, 0.5101], ["O", 0.2707, 0.0091, 0.8722], ["O", 0.6035, 0.1019, 0.8187]]}, "definitions": "The barrier for holes is the channel's valence edge less the insulator's, and that for electrons is the insulator's conduction edge less the channel's. By our own rule, the glass's valence edge passes over one filled level for every 20 anions, which in oxides usually puts it 0.2 to 0.7 eV under the highest, and with nitrogen can put it further. Its conduction edge passes over up to as many empty levels that are spread over fewer than ten atoms.", "run_times": ["r²SCAN and HSE06 on the channel's crystal in our DFT code (8 atoms): 44 s on 16 vCPUs (Intel Xeon).", "melt, quench and vibrations of the glass with PET-MAD, 6 runs (99 atoms): 888 to 1,535 s each on 4 vCPUs (AMD EPYC, Intel Xeon).", "r²SCAN relaxation of the glass in our DFT code, 6 runs (99 atoms): 70 to 394 s each on 16 vCPUs (AMD EPYC, Intel Xeon).", "levels of the glass in our DFT code, once with HSE06 and twice with dielectric-dependent PBE0, 6 runs (99 atoms): 195 to 486 s each on 16 vCPUs (AMD EPYC, Intel Xeon).", "melt and quench of the insulator on the channel with PET-MAD, 10 runs (227 atoms): 571 to 2,848 s each on 16 vCPUs (AMD EPYC, Intel Xeon).", "r²SCAN relaxation of the stack in our DFT code, 10 runs (227 atoms): 217 to 574 s each on 16 vCPUs (AMD EPYC, Intel Xeon)."]}